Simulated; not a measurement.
{"formula": "Pd2RhSn", "space_group": "I-4m2", "property": "relaxed structure and formation energy", "method": {"name": "r²SCAN", "program": "dft", "known_error": "On alloys and other crystals with few anions or none in our tests, it missed measured formation enthalpies by 0.05 eV per atom and volumes by 1.5% on average. Its competing phases and elements may have used any of our builds. Put on one zero, their energies agreed within 0.13 meV per atom in nine of ten, but about one magnetic run in fifty ended in another state."}, "notes": ["A learned potential took the relaxation's first steps, and DFT finished it. No distortion of lower symmetry was looked for, except any that an order of spins or orbitals brings, so the crystal may be unstable against one.", "The values with spin–orbit coupling rest on a further run, with no atom moved. All the others leave it out.", "The hull is built from a list of measured and predicted phases of these elements, in the same method. Most of those were relaxed by a learned potential and then loosely by DFT, which in a few left the potential's cell as it was.", "In our tests the cohesive energies of 22 transition metals missed by 0.4 eV per atom on average, and a compound carries its elements' errors in proportion.", "The states at the Fermi level are averaged over about 0.1 eV.", "A label such as Pd1 counts that element's sites, in the structure's order.", "The formation energy is relative to fcc Pd (ferromagnetic in r²SCAN, unlike the real metal; the moments lower that metal by about 10 meV per Pd atom), fcc Rh and grey Sn.", "Our list of phases has no other structure of this formula, so none was compared.", "r²SCAN puts grey tin, the reference for Sn, about 0.1 eV per atom too far below white tin, the metal (against the real difference in Mehl et al., arXiv:2010.07168). So a metal's formation energy can be about 0.1 eV too high for each Sn atom, as our fit to measured intermetallics also finds, with a wide scatter. That changes its energy above the hull only where elemental Sn is a competing phase."], "structure": {"cell": {"a": 4.492, "c": 6.244}, "sites": [["Pd", "2a", 0, 0, 0], ["Pd", "2c", 0, 0.5, 0.25], ["Rh", "2b", 0, 0, 0.5], ["Sn", "2d", 0, 0.5, 0.75]], "relaxed_in": "r²SCAN", "before_relaxation": {"source": "a calculated one from the Alexandria database", "space_group": "I-4m2", "cell": {"a": 4.539, "c": 6.29}, "sites": [["Pd", "2a", 0, 0, 0], ["Pd", "2c", 0, 0.5, 0.25], ["Rh", "2b", 0, 0, 0.5], ["Sn", "2d", 0, 0.5, 0.75]]}}, "values": {"formation_energy_eV_per_atom": -0.373, "energy_above_hull_meV_per_atom": 56, "cohesive_energy_eV_per_atom": 4.6, "band_gap_eV": 0.0, "states_at_fermi_level_per_eV_per_atom": 0.39, "unenhanced_sommerfeld_coefficient_mJ_per_K2_per_mol_of_atoms": 0.92, "density_g_per_cm3": 11.45, "volume_Å3_per_atom": 15.75, "magnetic_order": "none", "formation_energy_with_spin_orbit_eV_per_atom": -0.369, "band_gap_with_spin_orbit_eV": 0.0, "states_at_fermi_level_with_spin_orbit_per_eV_per_atom": 0.4, "dimensions_of_bonding": 3, "is_polar": false, "nearest_neighbours_Å": {"Pd–Pd": 2.74, "Pd–Rh": 2.74, "Pd–Sn": 2.74}, "neighbours": {"Pd1": "4 Pd at 2.74 Å, 4 Sn at 2.74 Å and 6 Rh (2 at 3.12 and 4 at 3.18 Å)", "Pd2": "4 Pd at 2.74 Å, 4 Rh at 2.74 Å and 6 Sn (2 at 3.12 and 4 at 3.18 Å)", "Rh": "10 Pd (4 at 2.74, 2 at 3.12 and 4 at 3.18 Å) and 4 Sn at 2.74 Å", "Sn": "10 Pd (4 at 2.74, 2 at 3.12 and 4 at 3.18 Å) and 4 Rh at 2.74 Å"}, "lowest_mixture_of_other_formulas": [{"formula": "Pd3Sn", "space_group": "Pm-3m", "share_of_atoms": 0.667, "formation_energy_eV_per_atom": -0.5, "structure_is_from": "the Materials Project"}, {"formula": "Rh3Sn", "space_group": "I4/mmm", "share_of_atoms": 0.333, "formation_energy_eV_per_atom": -0.289, "structure_is_from": "our own calculations"}], "energy_above_that_mixture_meV_per_atom": 56}, "notes_on_the_results": {"notes": ["No lower state came from starting with parallel or opposed spins."]}, "run_times": {"relaxation_and_ground_state": ["The learned potential PET-MAD, first guess at the structure, which DFT may not use (4 atoms): 12 s on 4 vCPUs (AMD EPYC).", "r²SCAN single point, 8 runs: from 9 s (4 atoms, 8×8×8 k-mesh, light settings) to 78 s (8 atoms, 256 k-points, spin-polarised, light settings) on 4 vCPUs (Intel Xeon), summing to 4.3 min.", "r²SCAN relaxation, 2 runs (4 atoms, 600 k-points, 6 steps): 23 to 24 s each on 4 vCPUs (Intel Xeon).", "r²SCAN relaxation (4 atoms, 15×15×15 k-mesh, 5 steps): 20 s on 16 vCPUs (Intel Xeon).", "r²SCAN single point with band energies (4 atoms, 9×9×9 k-mesh, bands at 307 k-points): 44 s on 4 vCPUs (Intel Xeon).", "r²SCAN single point with density of states (4 atoms, 13×13×13 k-mesh): 46 s on 4 vCPUs (Intel Xeon).", "r²SCAN+SOC single point with density of states (4 atoms, 13×13×13 k-mesh): 41 s on 16 vCPUs (Intel Xeon).", "Together these used 44 vCPU-minutes."]}}